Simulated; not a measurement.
{"formula": "Ga3Al4", "space_group": "Immm", "property": "relaxed structure and formation energy", "method": {"name": "r²SCAN", "program": "dft", "known_error": "On alloys and other crystals with few anions or none in our tests, it missed measured formation enthalpies by 0.05 eV per atom and volumes by 1.5% on average. Its competing phases and elements may have used any of our builds. Put on one zero, their energies agreed within 0.13 meV per atom in nine of ten, but about one magnetic run in fifty ended in another state."}, "notes": ["A learned potential took the relaxation's first steps, and DFT finished it. No distortion of lower symmetry was looked for, except any that an order of spins or orbitals brings, so the crystal may be unstable against one.", "The hull is built from a list of measured and predicted phases of these elements, in the same method. Most of those were relaxed by a learned potential and then loosely by DFT, which in a few left the potential's cell as it was.", "The states at the Fermi level are averaged over about 0.1 eV.", "A label such as Ga1 counts that element's sites, in the structure's order.", "The formation energy is relative to α-Ga and fcc Al.", "Our list of phases has no other structure of this formula, so none was compared."], "structure": {"cell": {"a": 2.882, "b": 3.952, "c": 20.187}, "sites": [["Ga", "2a", 0, 0, 0], ["Ga", "4i", 0, 0, 0.1437], ["Al", "4i", 0, 0, 0.2852], ["Al", "4i", 0, 0, 0.4282]], "relaxed_in": "r²SCAN", "before_relaxation": {"source": "a calculated one from the Alexandria database", "space_group": "Immm", "cell": {"a": 2.999, "b": 3.97, "c": 20.241}, "sites": [["Ga", "2a", 0, 0, 0], ["Ga", "4i", 0, 0, 0.1437], ["Al", "4i", 0, 0, 0.2851], ["Al", "4i", 0, 0, 0.4283]]}}, "values": {"formation_energy_eV_per_atom": 0.083, "energy_above_hull_meV_per_atom": 83, "cohesive_energy_eV_per_atom": 3.19, "band_gap_eV": 0.0, "states_at_fermi_level_per_eV_per_atom": 0.37, "unenhanced_sommerfeld_coefficient_mJ_per_K2_per_mol_of_atoms": 0.88, "density_g_per_cm3": 4.58, "volume_Å3_per_atom": 16.43, "magnetic_order": "none", "dimensions_of_bonding": 3, "is_polar": false, "nearest_neighbours_Å": {"Al–Al": 2.83, "Ga–Al": 2.84}, "neighbours": {"Ga1": "8 Al at 2.84 Å and 4 Ga (2 at 2.88 and 2 at 2.90 Å) [cuboctahedron]", "Ga2": "9 Al (8 at 2.84 and 1 at 2.86 Å) and 3 Ga (2 at 2.88 and 1 at 2.90 Å) [cuboctahedron]", "Al1": "7 Al (4 at 2.83, 2 at 2.88 and 1 at 2.89 Å) and 5 Ga (4 at 2.84 and 1 at 2.86 Å) [cuboctahedron]", "Al2": "8 Ga at 2.84 Å and 4 Al (2 at 2.88, 1 at 2.89 and 1 at 2.90 Å) [cuboctahedron]"}, "lowest_mixture_of_other_formulas": [{"formula": "Al", "share_of_atoms": 0.571}, {"formula": "Ga", "share_of_atoms": 0.429}], "energy_above_that_mixture_meV_per_atom": 83}, "notes_on_the_results": {"notes": ["The relaxed crystal is itself among the listed phases, one from Alexandria.", "No moments survive from a start with parallel spins."]}, "run_times": {"relaxation_and_ground_state": ["The learned potential PET-MAD, first guess at the structure, which DFT may not use (7 atoms): 12 s on 4 vCPUs (AMD EPYC).", "r²SCAN single point, 4 runs (7 atoms): from 6 s (288 k-points, light settings) to 11 s (784 k-points) on 4 vCPUs (AMD EPYC), summing to 33 s.", "r²SCAN relaxation, 2 runs (7 atoms, 8 steps): 9 s (392 k-points) and 12 s (784 k-points) on 16 vCPUs (AMD EPYC).", "r²SCAN single point with band energies (7 atoms, 392 k-points, bands at 370 k-points): 6 s on 16 vCPUs (AMD EPYC).", "Together these used 10 vCPU-minutes."]}}